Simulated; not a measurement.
{"formula": "C15H13NO5S", "space_group": "P-1", "property": "Bader charges", "method": {"name": "r²SCAN+rVV10, with Bader's analysis of the density", "program": "our DFT code", "known_error": "In our tests on over 100 crystals, our DFT code's and VASP's mean charges of an element differed by 0.01 e in the median, and by about 0.3 e at most, in perchlorates, where our DFT code's match a calculation with all the electrons."}, "notes": ["Sites are numbered by element in the order of the structure's list, and are given only where an element's atoms differ by 0.05 e or more.", "A Bader charge is not an oxidation state: in a salt it's usually smaller, and in an alloy it also counts how the atoms share the space.", "Our own script averages the atoms' charges, and gives any maximum of the density on a bond between two like atoms of a non-metal or metalloid to those atoms."], "caution": "The crystal's structure or ground state is in some doubt; see the notes after the results.", "structure": {"cell": {"a": 6.631, "b": 6.965, "c": 15.347, "alpha": 86.95, "beta": 80.66, "gamma": 74.37}, "sites": [["C", "2i", 0.0152, 0.0114, 0.1833], ["C", "2i", 0.0344, 0.1755, 0.1287], ["C", "2i", 0.0967, 0.7689, 0.9371], ["C", "2i", 0.1276, 0.0957, 0.8272], ["C", "2i", 0.182, 0.2942, 0.1365], ["C", "2i", 0.2416, 0.8713, 0.9471], ["C", "2i", 0.2451, 0.336, 0.4508], ["C", "2i", 0.2558, 0.0376, 0.8931], ["C", "2i", 0.3077, 0.2551, 0.2127], ["C", "2i", 0.3133, 0.7427, 0.5749], ["C", "2i", 0.3527, 0.2655, 0.5211], ["C", "2i", 0.3577, 0.3686, 0.3692], ["C", "2i", 0.4095, 0.3088, 0.8601], ["C", "2i", 0.4223, 0.6694, 0.6444], ["C", "2i", 0.4279, 0.7712, 0.4932], ["H", "2i", 0.1122, 0.9634, 0.235], ["H", "2i", 0.0827, 0.6434, 0.9802], ["H", "2i", 0.0744, 0.3677, 0.4589], ["H", "2i", 0.139, 0.2217, 0.784], ["H", "2i", 0.1426, 0.7757, 0.5839], ["H", "2i", 0.2981, 0.1251, 0.2538], ["H", "2i", 0.2536, 0.4157, 0.8683], ["H", "2i", 0.2681, 0.2445, 0.5858], ["H", "2i", 0.3441, 0.8297, 0.9971], ["H", "2i", 0.3341, 0.6417, 0.7076], ["H", "2i", 0.4727, 0.2501, 0.1873], ["H", "2i", 0.4658, 0.2763, 0.7901], ["H", "2i", 0.521, 0.3685, 0.8877], ["O", "2i", 0.0185, 0.5096, 0.6832], ["O", "2i", 0.1245, 0.8469, 0.4281], ["O", "2i", 0.2036, 0.4318, 0.0857], ["O", "2i", 0.3999, 0.1297, 0.9086], ["O", "2i", 0.4154, 0.8799, 0.3493], ["N", "2i", 0.3143, 0.8379, 0.4188], ["S", "2i", 0.2089, 0.4755, 0.2825]], "relaxed_in": "r²SCAN+rVV10", "starting_structure": "a measured one from the Crystallography Open Database"}, "values": {"mean_charges_e": {"C": 0.11, "H": 0.1, "O": -0.93, "N": 0.35, "S": 1.38}, "charges_of_unlike_sites_e": {"C1": -0.04, "C2": -0.03, "C3": -0.04, "C4": -0.02, "C5": 1.01, "C6": -0.01, "C7": 0.0, "C8": 0.53, "C9": -0.19, "C10": 0.03, "C11": 0.02, "C12": -0.22, "C13": 0.42, "C14": 0.01, "C15": 0.22, "H1": 0.07, "H2": 0.13, "H3": 0.11, "H4": 0.09, "H5": 0.13, "H6": 0.11, "H7": 0.05, "H8": 0.15, "H9": 0.1, "H10": 0.1, "H11": 0.1, "H12": 0.05, "H13": 0.08, "O1": -1.33, "O2": -0.49, "O3": -1.19, "O4": -1.15, "O5": -0.51}, "mean_basin_volumes_Å3": {"C": 10.1, "H": 5.9, "O": 16.8, "N": 7.1, "S": 15.7}}, "ground_state": {"method": "r²SCAN+rVV10", "program": "our DFT code", "energy_above_hull_meV_per_atom": 349, "magnetic_order": "none"}, "notes_on_the_results": {"notes": ["The remaining notes are on the crystal's structure and ground state.", "Its volume ends 7% smaller and its cell's b ends 6% shorter than in the measured structure from which it began. The calculation leaves out thermal and zero-point expansion.", "In our tests on crystals of molecules, so narrow a gap in r²SCAN+rVV10 was typically 25 to 40% narrower than HSE06's, which may itself be too narrow."]}, "run_times": {"this_property": ["Our DFT code, r²SCAN+rVV10 single point with Bader charges (70 atoms, 72 k-points): 98 s on 16 vCPUs (Intel Xeon)."]}}